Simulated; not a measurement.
{"material": "amorphous SiO₂/largely crystalline HfO₂ with an oxide layer of Pm, at 3.6×10¹⁴ cations/cm²", "family": "thinner and thicker dipole layers between amorphous silica and largely crystalline hafnia", "design": {"dopant": "Pm", "codopant": null, "share": 50, "cations": 4}, "added_cations_1e14_per_cm2": {"Pm": 3.63}, "method": "Learned potentials made this structure. NEP89 quenched the two films, and PET-MAD relaxed them, and then, with every mass set to 25 u, melted the middle of the stack at 5000 K, held it at 3200 K for 4.5 ps, cooled it to 1400 K in 9 ps and then to 100 K, and relaxed it. r²SCAN in our DFT code at 500 eV (PAW, Γ point, dipole correction) then relaxed it for up to 12 steps, towards 0.12 eV/Å. Atoms tagged 0 stayed where the potentials put them, and those tagged 2 moved as one body. The undoped stacks' and crystalline oxides' values were calculated beforehand in our DFT code, with the same PAW files. A threshold shift is the vacuum step of a blank, which is the same stack with a layer of HfO₂, less this stack's. The learned potential is poor for open 4f shells, so it melted La in place of Pm, and only the DFT relaxation tells the two apart. There Pm is trivalent, with its 4f electrons held in the core, so their levels are left out of the gap. The blank's layer has as many cations as this one. What HSE06 adds to the blank is taken from a blank with eight. No cell was tested for whether bonds still join the silica to the hafnia.", "check_against_measurements": "At this dose the method failed its check. With La, Al and Y, mean shifts from the blank were 0.165 V off, where predicting no shift gives 0.166, though the three came out in the measured order. From the stack with no layer, which wasn't the check's zero, they were 0.05 V off. The measured values were interpolated or scaled from other doses, and the other elements and quantities are unchecked at this one. No measured shift was compared for Pm.", "limits": "There is no silicon channel, gate metal or fixed charge, and the layer was put at the interface by hand. The potentials have no explicit long-range electrostatics. PET-MAD's energies favour large dipoles more than r²SCAN's do, so it probably exaggerates differences between layers. The slab's free faces can set its gap. The melt's height is fixed by an assumed volume for each oxide, which the added thickness mostly repeats.", "note": "This is one small glass. Its step scatters from glass to glass by 0.6 to 1.2 V, depending on the layer, so only the mean of many is a prediction. A state's shares are as our DFT code divides it among the atoms, and another division would give other shares.", "caution": "Some of these results are doubtful; see the notes after them.", "zero_of_the_shifts": "The blank only adds HfO₂ to HfO₂, which should shift nothing, yet its vacuum step lies 0.21 ± 0.05 V from that of the stack with no layer, for an unknown cause. So the zero of these shifts is unsure by about that much, and those from the blank were mostly more negative than the measured ones.", "threshold_shift_of_all_cells_V": {"mean": -0.421, "standard_error": 0.082, "cells": 128, "mean_from_the_stack_with_no_layer": -0.207}, "r2SCAN": {"vacuum_step_hafnia_less_silica_eV": -2.541, "slab_gap_eV": 3.281, "highest_filled_state_shares": {"O": 0.95, "Si": 0.04, "Hf": 0.0, "Pm": 0.01}, "lowest_empty_state_shares": {"O": 0.4, "Si": 0.0, "Hf": 0.6, "Pm": 0.0}, "threshold_shift_V": 2.027, "largest_force_left_eV_per_angstrom": 0.074, "dopants": {"Pm": {"effective_coordination_number": 5.18, "oxygen_bond_angstrom": 2.339, "share_of_its_oxygens_on_Si": 0.59, "share_of_its_oxygens_on_Hf": 0.59}}, "Si_O_Si_bridges": 40, "oxygens_on_one_Si": 16, "O_O_bonds": 0}, "structure_from_the_learned_potentials": {"cell_angstrom": [10.5, 10.5, 28.0], "elements": "O O O Si O O Si O O Si Si Si O O Si Si O Si O Si O Si Si Si O O Si O Si O O O Si Si O O Si O O Si O O Si O O O O O O O O O O Si O Si Si O O Si O O O O O O O O Si O O O O Hf Hf O O O O O O O O Hf Hf O O Hf O O O Hf O O O O Hf Hf O O O O Hf O Hf O O O Hf O Hf Hf O O O O O Hf Hf Hf O O O Hf Hf O O Hf O Hf O O O Hf O Hf O O O O Hf O Hf O O O Pm Pm O O O Pm Pm O", "tags": "0110111100111100010000100000110111010111101111010000110011100111100010102121122122212112121111111122221112222122121112211221221112222211211222111111111111", "positions_angstrom": [[9.99, 1.163, 5.335], [7.179, 1.137, 10.866], [8.189, 3.087, 12.392], [6.334, 0.602, 7.125], [10.298, 8.111, 9.262], [0.945, 5.07, 12.741], [0.484, 5.228, 14.311], [1.218, 7.82, 11.496], [8.33, 4.993, 7.827], [7.31, 4.896, 9.092], [0.607, 1.872, 9.171], [4.276, 8.751, 9.755], [7.604, 8.914, 10.471], [2.252, 1.608, 9.317], [10.016, 8.405, 7.716], [2.273, 7.023, 6.945], [2.165, 5.665, 6.047], [7.742, 7.37, 11.003], [5.89, 4.426, 8.411], [10.462, 2.546, 6.124], [2.137, 4.033, 8.116], [7.879, 7.685, 5.902], [4.123, 3.864, 11.626], [8.198, 4.75, 6.211], [9.816, 9.944, 7.215], [5.176, 10.099, 6.573], [4.969, 8.501, 6.795], [7.59, 0.715, 6.106], [6.4, 7.567, 13.938], [7.116, 6.249, 9.967], [8.616, 7.689, 7.339], [4.154, 4.719, 13.006], [2.371, 1.383, 12.67], [0.216, 7.137, 10.495], [2.608, 6.528, 8.47], [7.815, 3.624, 9.952], [9.007, 10.452, 5.89], [3.262, 2.549, 11.974], [3.318, 4.711, 10.45], [6.763, 10.26, 10.072], [4.193, 7.608, 10.832], [3.49, 7.952, 6.35], [8.09, 9.134, 16.008], [9.266, 6.839, 11.208], [0.091, 2.906, 10.309], [5.654, 3.342, 11.342], [8.546, 9.016, 5.138], [9.816, 4.095, 14.264], [6.987, 0.029, 8.49], [0.841, 7.789, 6.994], [8.214, 6.169, 5.368], [1.482, 3.083, 5.763], [5.192, 10.0, 10.331], [7.166, 2.742, 11.146], [6.249, 7.796, 6.057], [5.566, 3.624, 7.012], [2.229, 5.184, 9.296], [7.072, 7.335, 12.471], [0.362, 0.304, 9.722], [2.477, 4.132, 6.531], [10.492, 2.224, 7.707], [10.452, 6.621, 14.916], [2.318, 0.137, 11.645], [2.828, 9.44, 9.37], [9.602, 9.292, 15.532], [5.664, 2.043, 7.325], [4.088, 3.887, 6.384], [4.992, 8.235, 8.384], [1.983, 0.129, 10.04], [6.736, 4.058, 5.964], [0.822, 5.652, 9.994], [9.41, 3.754, 5.781], [3.562, 0.392, 20.848], [1.121, 0.14, 18.269], [2.15, 5.649, 21.333], [2.421, 5.623, 19.153], [4.821, 0.766, 16.984], [8.77, 2.15, 22.813], [8.772, 9.146, 22.814], [3.184, 4.012, 17.242], [1.034, 0.4, 21.048], [6.286, 3.901, 21.048], [0.712, 9.15, 22.86], [0.848, 8.309, 15.655], [10.066, 0.399, 22.44], [4.547, 7.866, 17.0], [4.88, 6.221, 18.949], [2.15, 9.149, 21.333], [6.629, 6.224, 14.78], [8.771, 5.651, 22.815], [2.306, 9.259, 19.221], [9.331, 3.451, 18.368], [5.875, 2.676, 15.28], [7.652, 2.034, 19.075], [0.439, 3.444, 17.313], [3.102, 1.114, 14.093], [9.137, 7.279, 18.777], [10.282, 3.442, 12.188], [8.814, 7.394, 20.856], [3.52, 9.147, 22.806], [8.814, 0.394, 20.857], [0.712, 2.15, 22.861], [6.323, 2.312, 17.254], [7.548, 8.976, 19.292], [6.15, 7.652, 18.331], [6.286, 0.402, 21.048], [3.561, 3.896, 20.85], [1.033, 3.899, 21.045], [4.814, 7.399, 22.435], [8.188, 3.236, 16.815], [7.402, 9.15, 21.341], [2.148, 2.15, 21.333], [10.054, 9.239, 18.54], [5.96, 2.149, 22.861], [7.512, 6.171, 19.126], [5.821, 4.158, 17.528], [1.784, 4.895, 15.254], [4.813, 0.398, 22.433], [10.066, 3.898, 22.439], [1.458, 5.091, 17.333], [2.404, 1.521, 18.964], [1.035, 7.398, 21.047], [6.287, 7.401, 21.05], [4.338, 4.258, 18.818], [4.814, 3.899, 22.434], [5.96, 5.649, 22.862], [7.029, 8.872, 14.806], [8.523, 0.196, 18.723], [10.073, 5.565, 18.391], [7.4, 2.15, 21.34], [3.519, 2.147, 22.804], [3.521, 5.65, 22.805], [0.714, 5.648, 22.86], [10.066, 7.398, 22.439], [7.943, 7.833, 17.07], [3.267, 7.544, 18.58], [3.563, 7.395, 20.848], [5.069, 2.276, 19.076], [4.917, 9.075, 19.124], [8.811, 3.898, 20.857], [7.401, 5.65, 21.342], [5.96, 9.151, 22.861], [4.199, 0.508, 18.875], [1.685, 7.218, 17.201], [4.872, 8.038, 13.78], [2.245, 8.436, 14.369], [4.053, 9.648, 15.259], [3.684, 3.313, 14.943], [7.662, 10.488, 16.889], [10.083, 1.449, 18.522], [0.891, 2.027, 12.92], [3.0, 6.966, 12.573], [7.522, 4.211, 14.67], [1.793, 10.014, 16.565]]}, "structure_after_r2SCAN": {"cell_angstrom": [10.5, 10.5, 28.0], "elements": "O O O Si O O Si O O Si Si Si O O Si Si O Si O Si O Si Si Si O O Si O Si O O O Si Si O O Si O O Si O O Si O O O O O O O O O O Si O Si Si O O Si O O O O O O O O Si O O O O Hf Hf O O O O O O O O Hf Hf O O Hf O O O Hf O O O O Hf Hf O O O O Hf O Hf O O O Hf O Hf Hf O O O O O Hf Hf Hf O O O Hf Hf O O Hf O Hf O O O Hf O Hf O O O O Hf O Hf O O O Pm Pm O O O Pm Pm O", "tags": "0110111100111100010000100000110111010111101111010000110011100111100010102121122122212112121111111122221112222122121112211221221112222211211222111111111111", "positions_angstrom": [[9.99, 1.163, 5.335], [7.088, 1.115, 10.85], [7.933, 3.013, 12.435], [6.334, 0.602, 7.125], [10.267, 8.123, 9.266], [0.758, 4.864, 12.585], [0.287, 5.108, 14.134], [1.216, 7.696, 11.446], [8.33, 4.993, 7.827], [7.31, 4.896, 9.092], [0.571, 1.838, 9.161], [4.236, 8.722, 9.737], [7.557, 8.911, 10.491], [2.219, 1.602, 9.332], [10.016, 8.405, 7.716], [2.273, 7.023, 6.945], [2.165, 5.665, 6.047], [7.698, 7.354, 10.969], [5.89, 4.426, 8.411], [10.462, 2.546, 6.124], [2.137, 4.033, 8.116], [7.879, 7.685, 5.902], [3.956, 3.815, 11.612], [8.198, 4.75, 6.211], [9.816, 9.944, 7.215], [5.176, 10.099, 6.573], [4.969, 8.501, 6.795], [7.59, 0.715, 6.106], [6.269, 7.402, 13.839], [7.094, 6.267, 9.906], [8.616, 7.689, 7.339], [4.052, 4.698, 12.977], [2.183, 1.275, 12.665], [0.157, 7.092, 10.458], [2.608, 6.528, 8.47], [7.735, 3.639, 10.026], [9.007, 10.452, 5.89], [3.037, 2.573, 12.124], [3.171, 4.707, 10.479], [6.707, 10.233, 10.053], [4.15, 7.577, 10.81], [3.49, 7.952, 6.35], [7.952, 8.994, 15.82], [9.217, 6.837, 11.199], [-0.011, 2.837, 10.296], [5.444, 3.231, 11.264], [8.546, 9.016, 5.138], [9.588, 4.016, 14.182], [6.987, 0.029, 8.49], [0.841, 7.789, 6.994], [8.214, 6.169, 5.368], [1.482, 3.083, 5.763], [5.137, 9.98, 10.318], [6.987, 2.705, 11.124], [6.249, 7.796, 6.057], [5.566, 3.624, 7.012], [2.148, 5.194, 9.264], [6.963, 7.212, 12.392], [0.334, 0.265, 9.675], [2.477, 4.132, 6.531], [10.492, 2.224, 7.707], [10.3, 6.537, 14.668], [2.269, 0.081, 11.594], [2.796, 9.413, 9.314], [9.477, 9.167, 15.382], [5.664, 2.043, 7.325], [4.088, 3.887, 6.384], [4.992, 8.235, 8.384], [1.949, 0.093, 9.988], [6.736, 4.058, 5.964], [0.698, 5.624, 9.864], [9.41, 3.754, 5.781], [3.329, 0.162, 20.622], [0.888, -0.071, 18.065], [1.916, 5.419, 21.107], [2.203, 5.394, 18.942], [4.695, 0.464, 16.78], [8.537, 1.921, 22.586], [8.539, 8.916, 22.588], [3.026, 3.815, 16.993], [0.801, 0.17, 20.822], [6.052, 3.671, 20.822], [0.48, 8.92, 22.634], [0.718, 8.16, 15.442], [9.833, 0.169, 22.214], [4.301, 7.71, 16.758], [4.646, 6.036, 18.695], [1.918, 8.919, 21.107], [6.523, 6.073, 14.697], [8.538, 5.421, 22.589], [2.066, 9.041, 19.018], [9.108, 3.229, 18.134], [5.596, 2.619, 15.135], [7.419, 1.82, 18.874], [0.244, 3.218, 17.117], [2.926, 0.977, 14.078], [8.926, 7.066, 18.545], [10.066, 3.256, 12.161], [8.581, 7.164, 20.629], [3.287, 8.917, 22.58], [8.581, 0.165, 20.631], [0.479, 1.92, 22.635], [6.097, 2.099, 17.049], [7.3, 8.773, 19.071], [5.925, 7.455, 18.07], [6.053, 0.172, 20.821], [3.328, 3.666, 20.624], [0.8, 3.669, 20.819], [4.581, 7.169, 22.209], [7.98, 2.989, 16.574], [7.169, 8.92, 21.114], [1.916, 1.92, 21.106], [9.828, 9.039, 18.375], [5.727, 1.92, 22.635], [7.289, 5.991, 18.875], [5.711, 3.959, 17.463], [1.577, 4.733, 15.075], [4.58, 0.168, 22.207], [9.833, 3.669, 22.213], [1.256, 4.862, 17.141], [2.158, 1.304, 18.765], [0.802, 7.169, 20.821], [6.054, 7.171, 20.824], [4.14, 4.048, 18.6], [4.581, 3.669, 22.208], [5.728, 5.419, 22.636], [6.883, 8.747, 14.636], [8.3, -0.011, 18.524], [9.843, 5.332, 18.178], [7.168, 1.92, 21.114], [3.286, 1.918, 22.577], [3.288, 5.421, 22.578], [0.481, 5.418, 22.633], [9.833, 7.168, 22.213], [7.785, 7.682, 16.86], [3.043, 7.343, 18.345], [3.33, 7.165, 20.622], [4.809, 2.03, 18.834], [4.666, 8.831, 18.915], [8.578, 3.668, 20.631], [7.168, 5.42, 21.116], [5.727, 8.922, 22.635], [3.948, 0.266, 18.624], [1.437, 7.007, 17.002], [4.733, 7.862, 13.696], [2.137, 8.284, 14.187], [3.871, 9.477, 15.086], [3.453, 3.206, 14.712], [7.499, 10.339, 16.68], [9.853, 1.243, 18.315], [0.668, 1.826, 12.9], [2.97, 6.861, 12.477], [7.32, 4.04, 14.567], [1.713, 9.809, 16.42]]}, "notes_on_the_results": {"known_limit": "Where our DFT code holds a lanthanide's 4f shell in the core, it uses pslibrary's PAW files with an added f projector. That projector was set by agreement with VASP, so a repeat in VASP isn't wholly independent. "}, "run_times": ["melt and quench of 2 cells with the learned potential PET-MAD, 64 runs (154 atoms): 2,827 to 5,290 s each on 4 vCPUs (AMD EPYC).", "r²SCAN relaxation in our DFT code, 128 runs (154 atoms): 116 to 854 s each on 16 vCPUs (AMD EPYC, Intel Xeon).", "HSE06 single point in our DFT code, 4 runs (154 atoms): 492 to 603 s each on 16 vCPUs (AMD EPYC)."]}